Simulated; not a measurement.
{"material": "amorphous SiO₂/largely crystalline HfO₂ with an oxide layer of 50% Be and 50% In", "family": "dipole layers between amorphous silica and largely crystalline hafnia", "design": {"dopant": "Be", "codopant": "In", "share": 50}, "added_cations_1e14_per_cm2": {"Be": 3.63, "In": 3.63}, "method": "Learned potentials made this structure. NEP89 quenched the two films, and PET-MAD relaxed them, and then, with every mass set to 25 u, melted the middle of the stack at 5000 K, held it at 3200 K for 4.5 ps, cooled it to 1400 K in 9 ps and then to 100 K, and relaxed it. r²SCAN at 500 eV (PAW, Γ point, dipole correction) then relaxed it for up to 12 steps, towards 0.12 eV/Å. Atoms tagged 0 stayed where the potentials put them, and those tagged 2 moved as one body. The undoped stacks' and crystalline oxides' values were calculated beforehand in the DFT code, with the same PAW files. A threshold shift is the vacuum step of a blank, which is the same stack with a layer of HfO₂, less this stack's.", "check_against_measurements": "This method missed its check: for six elements, differences between mean shifts were 0.32 V off, where 0.25 was allowed and predicting no change gives 0.44. That supports a large change's direction, and not its size. The other quantities are unchecked. No measured shift was compared for Be. No measured shift was compared for In.", "limits": "There is no silicon channel, gate metal or fixed charge, and the layer was put at the interface by hand. The potentials have no explicit long-range electrostatics. PET-MAD's energies favour large dipoles more than r²SCAN's do, so it probably exaggerates differences between layers. The slab's free faces can set its gap. The melt's height is fixed by an assumed volume for each oxide, which the added thickness mostly repeats.", "note": "This is one small glass. Its step scatters from glass to glass by 0.6 to 1.2 V, depending on the layer, so only the mean of many is a prediction. A state's shares are as the DFT code divides it among the atoms, and another division would give other shares.", "zero_of_the_shifts": "The blank only adds HfO₂ to HfO₂, which should shift nothing, yet its vacuum step lies 0.26 ± 0.05 V from that of the stack with no layer, for an unknown cause. So the zero of these shifts is unsure by about that much, and those from the blank were mostly more negative than the measured ones. This layer's mean shift is negative from the blank and positive from the stack with no layer, so the calculation doesn't show which way it moves a threshold.", "threshold_shift_of_all_cells_V": {"mean": -0.078, "standard_error": 0.077, "cells": 125, "mean_from_the_stack_with_no_layer": 0.182}, "r2SCAN": {"vacuum_step_hafnia_less_silica_eV": -1.819, "slab_gap_eV": 3.692, "highest_filled_state_shares": {"Si": 0.0, "O": 0.94, "Hf": 0.04, "In": 0.01, "Be": 0.01}, "lowest_empty_state_shares": {"Si": 0.03, "O": 0.55, "Hf": 0.07, "In": 0.33, "Be": 0.03}, "threshold_shift_V": 0.339, "largest_force_left_eV_per_angstrom": 0.073, "dopants": {"Be": {"effective_coordination_number": 3.13, "oxygen_bond_angstrom": 1.594, "share_of_its_oxygens_on_Si": 0.45, "share_of_its_oxygens_on_Hf": 0.45}, "In": {"effective_coordination_number": 4.98, "oxygen_bond_angstrom": 2.138, "share_of_its_oxygens_on_Si": 0.5, "share_of_its_oxygens_on_Hf": 0.5}}, "Si_O_Si_bridges": 43, "oxygens_on_one_Si": 10, "O_O_bonds": 0}, "structure_from_the_learned_potentials": {"cell_angstrom": [10.5, 10.5, 28.0], "elements": "Si O Si O O O O O O Si O O Si O O O Si O O O Si O O O Si O O O O O Si O Si Si Si Si Si Si O O O O O Si Si O O O Si O O Si O Si Si O O Si O Si O O O O Si O O O O O Si O O Hf O O O O O O O O Hf Hf O Hf O O Hf O O O O O O O O O Hf Hf Hf Hf Hf Hf Hf O Hf O O O O O Hf Hf Hf Hf O O O Hf O O O Hf O O O Hf O O O O O Hf Hf O O O O Hf O Hf O O O In O O O Be O Be O In Be O O In Be In O O", "tags": "001010011000010001111111000001010000111000110110110101100110010001101110211221221112112121212112221212111221111211212211222211222212122112121221111111111111111111", "positions_angstrom": [[4.132, 8.754, 5.828], [2.688, 8.373, 5.126], [8.607, 10.207, 12.243], [7.721, 10.191, 6.189], [8.069, 8.847, 11.628], [3.812, 10.216, 6.436], [1.936, 1.716, 5.947], [3.921, 3.125, 9.97], [3.774, 8.951, 12.268], [5.612, 3.394, 6.54], [0.353, 2.418, 8.036], [10.269, 0.332, 6.542], [8.254, 7.881, 8.364], [9.354, 3.117, 10.188], [8.756, 3.938, 7.799], [3.432, 5.638, 8.246], [9.342, 2.672, 8.63], [1.696, 2.064, 10.62], [2.012, 7.157, 12.076], [6.295, 2.257, 10.578], [3.472, 7.565, 11.52], [5.894, 4.857, 10.359], [8.138, 3.019, 12.693], [1.377, 6.148, 9.823], [0.407, 1.832, 6.498], [3.043, 1.366, 8.216], [9.001, 9.326, 8.346], [4.945, 4.82, 6.117], [0.233, 7.231, 5.448], [9.921, 7.159, 11.292], [9.237, 6.753, 5.886], [3.403, 7.783, 9.898], [8.638, 3.799, 6.172], [2.546, 6.866, 8.871], [3.883, 5.871, 6.691], [1.753, 7.31, 5.974], [0.804, 6.299, 11.366], [5.35, 4.126, 14.546], [3.691, 0.516, 10.63], [9.83, 2.774, 5.671], [2.514, 5.866, 5.796], [5.71, 3.415, 8.144], [0.039, 2.35, 12.594], [1.586, 2.106, 12.254], [7.04, 8.724, 5.97], [5.766, 4.424, 12.961], [8.96, 0.854, 11.179], [8.46, 1.379, 8.152], [5.512, 3.393, 9.753], [4.535, 0.714, 13.134], [4.424, 7.41, 6.716], [8.329, 7.315, 11.238], [5.634, 8.903, 5.166], [5.926, 5.567, 11.802], [9.222, 2.409, 11.637], [9.16, 6.843, 7.509], [8.917, 5.226, 5.458], [3.067, 1.779, 9.781], [7.834, 7.187, 9.718], [3.354, 1.25, 6.648], [6.888, 8.104, 7.492], [0.436, 5.132, 12.388], [7.098, 3.296, 5.875], [4.581, 2.198, 6.136], [8.854, 0.055, 7.302], [2.559, 3.06, 13.036], [1.921, 0.416, 12.676], [1.863, 7.658, 7.593], [7.349, 6.324, 12.065], [4.664, 6.566, 11.925], [3.493, 0.007, 12.146], [8.114, 7.74, 5.223], [9.275, 1.6, 22.819], [7.2, 1.554, 17.325], [0.134, 5.197, 18.599], [6.466, 1.598, 22.87], [9.276, 5.102, 22.817], [8.103, 8.546, 19.145], [1.536, 3.349, 21.058], [4.031, 8.598, 22.821], [5.739, 2.953, 17.72], [0.346, 1.7, 19.05], [1.47, 8.702, 16.733], [0.07, 10.347, 22.446], [9.318, 5.531, 14.727], [4.084, 3.551, 18.73], [4.026, 1.605, 22.815], [6.272, 10.437, 15.944], [7.903, 1.6, 21.347], [8.495, 10.348, 17.271], [4.067, 6.848, 20.861], [6.06, 0.13, 18.387], [9.282, 8.601, 22.82], [5.26, 8.158, 18.066], [8.165, 8.311, 15.592], [4.023, 5.102, 22.821], [6.465, 5.098, 22.871], [4.061, 3.356, 20.861], [6.899, 4.923, 17.568], [5.32, 6.849, 22.446], [7.053, 8.808, 17.384], [2.655, 5.1, 21.345], [9.648, 3.355, 18.733], [9.495, 6.908, 18.662], [3.814, 6.859, 18.71], [6.786, 3.349, 21.057], [0.073, 6.849, 22.442], [1.306, 9.076, 14.85], [8.252, 3.479, 17.227], [8.119, 5.05, 19.25], [8.25, 1.662, 19.125], [9.312, 3.348, 20.863], [1.319, 5.136, 16.845], [1.732, 1.801, 17.248], [7.903, 5.1, 21.346], [4.192, 10.115, 18.665], [9.315, 10.348, 20.862], [1.216, 5.1, 22.868], [0.194, 8.559, 18.655], [9.833, 10.428, 18.776], [1.216, 1.598, 22.874], [6.472, 8.601, 22.872], [6.789, 10.348, 21.054], [5.316, 3.35, 22.444], [5.211, 5.342, 18.503], [8.306, 1.761, 15.503], [6.791, 6.85, 21.06], [5.323, 10.348, 22.445], [1.539, 10.35, 21.058], [4.066, 10.346, 20.863], [2.674, 1.612, 15.564], [9.316, 6.851, 20.86], [2.776, 3.712, 17.284], [2.658, 8.6, 21.346], [2.652, 1.6, 21.347], [3.226, 1.551, 18.882], [2.844, 5.135, 19.32], [1.542, 6.851, 21.052], [0.666, 0.046, 17.157], [0.066, 3.348, 22.446], [0.326, 3.232, 16.961], [7.908, 8.6, 21.348], [1.223, 8.598, 22.869], [3.291, 9.86, 16.908], [7.923, 6.67, 17.25], [6.223, 1.956, 12.593], [10.448, 6.969, 16.639], [1.331, 4.806, 14.857], [2.921, 8.61, 19.279], [0.184, 5.25, 13.907], [2.536, 6.843, 17.139], [0.865, 9.903, 13.681], [9.834, 10.003, 13.326], [8.422, 3.676, 14.799], [9.019, 6.898, 15.788], [6.543, 4.765, 15.488], [5.661, 2.515, 14.606], [4.446, 0.726, 15.262], [2.589, 4.068, 14.213], [8.328, 10.264, 14.981], [7.371, 0.251, 13.142], [3.887, 4.601, 14.847]]}, "structure_after_r2SCAN": {"cell_angstrom": [10.5, 10.5, 28.0], "elements": "Si O Si O O O O O O Si O O Si O O O Si O O O Si O O O Si O O O O O Si O Si Si Si Si Si Si O O O O O Si Si O O O Si O O Si O Si Si O O Si O Si O O O O Si O O O O O Si O O Hf O O O O O O O O Hf Hf O Hf O O Hf O O O O O O O O O Hf Hf Hf Hf Hf Hf Hf O Hf O O O O O Hf Hf Hf Hf O O O Hf O O O Hf O O O Hf O O O O O Hf Hf O O O O Hf O Hf O O O In O O O Be O Be O In Be O O In Be In O O", "tags": "001010011000010001111111000001010000111000110110110101100110010001101110211221221112112121212112221212111221111211212211222211222212122112121221111111111111111111", "positions_angstrom": [[4.132, 8.754, 5.828], [2.688, 8.373, 5.126], [8.753, 10.255, 12.138], [7.721, 10.191, 6.189], [8.164, 8.914, 11.533], [3.812, 10.216, 6.436], [1.936, 1.716, 5.947], [3.98, 3.152, 9.988], [3.747, 8.972, 12.237], [5.612, 3.394, 6.54], [0.353, 2.418, 8.036], [10.269, 0.332, 6.542], [8.254, 7.881, 8.364], [9.428, 3.186, 10.163], [8.756, 3.938, 7.799], [3.432, 5.638, 8.246], [9.342, 2.672, 8.63], [1.754, 2.092, 10.589], [2.104, 7.055, 12.069], [6.385, 2.299, 10.534], [3.526, 7.565, 11.503], [5.966, 4.908, 10.311], [8.258, 3.085, 12.633], [1.373, 6.152, 9.792], [0.407, 1.832, 6.498], [3.043, 1.366, 8.216], [9.001, 9.326, 8.346], [4.945, 4.82, 6.117], [0.233, 7.231, 5.448], [10.011, 7.221, 11.312], [9.237, 6.753, 5.886], [3.414, 7.783, 9.887], [8.638, 3.799, 6.172], [2.546, 6.866, 8.871], [3.883, 5.871, 6.691], [1.753, 7.31, 5.974], [0.849, 6.289, 11.337], [5.52, 4.18, 14.467], [3.778, 0.552, 10.596], [9.83, 2.774, 5.671], [2.514, 5.866, 5.796], [5.71, 3.415, 8.144], [0.155, 2.386, 12.588], [1.704, 2.178, 12.219], [7.04, 8.724, 5.97], [5.888, 4.454, 12.876], [9.11, 0.919, 11.098], [8.46, 1.379, 8.152], [5.566, 3.431, 9.745], [4.71, 0.686, 13.069], [4.424, 7.41, 6.716], [8.42, 7.362, 11.223], [5.634, 8.903, 5.166], [6.03, 5.623, 11.749], [9.356, 2.467, 11.604], [9.16, 6.843, 7.509], [8.917, 5.226, 5.458], [3.128, 1.81, 9.762], [7.893, 7.172, 9.723], [3.354, 1.25, 6.648], [6.888, 8.104, 7.492], [0.45, 5.098, 12.312], [7.098, 3.296, 5.875], [4.581, 2.198, 6.136], [8.854, 0.055, 7.302], [2.701, 3.154, 12.939], [2.057, 0.508, 12.656], [1.863, 7.658, 7.593], [7.443, 6.379, 12.064], [4.783, 6.64, 11.888], [3.601, 0.044, 12.11], [8.114, 7.74, 5.223], [9.596, 1.739, 22.67], [7.461, 1.666, 17.196], [0.422, 5.333, 18.472], [6.787, 1.736, 22.72], [9.597, 5.241, 22.668], [8.401, 8.672, 19.002], [1.857, 3.488, 20.909], [4.352, 8.737, 22.671], [6.025, 3.074, 17.62], [0.626, 1.848, 18.907], [1.735, 8.811, 16.611], [0.391, 10.486, 22.297], [9.509, 5.651, 14.648], [4.362, 3.684, 18.587], [4.347, 1.744, 22.666], [6.54, 10.526, 15.846], [8.224, 1.738, 21.197], [8.792, 10.476, 17.134], [4.388, 6.987, 20.712], [6.361, 0.244, 18.285], [9.603, 8.739, 22.671], [5.546, 8.288, 17.931], [8.424, 8.421, 15.464], [4.344, 5.241, 22.672], [6.786, 5.237, 22.722], [4.382, 3.494, 20.711], [7.176, 5.041, 17.433], [5.641, 6.988, 22.297], [7.327, 8.932, 17.247], [2.976, 5.239, 21.195], [9.924, 3.491, 18.58], [9.775, 7.034, 18.516], [4.103, 6.992, 18.562], [7.107, 3.488, 20.908], [0.394, 6.988, 22.293], [1.5, 9.188, 14.744], [8.519, 3.596, 17.076], [8.405, 5.173, 19.103], [8.542, 1.796, 18.982], [9.633, 3.487, 20.714], [1.584, 5.278, 16.713], [1.994, 1.959, 17.116], [8.224, 5.238, 21.197], [4.486, 10.241, 18.519], [9.636, 10.486, 20.713], [1.538, 5.238, 22.718], [0.481, 8.676, 18.513], [10.129, 10.559, 18.631], [1.537, 1.737, 22.724], [6.793, 8.739, 22.723], [7.11, 10.487, 20.905], [5.637, 3.488, 22.295], [5.484, 5.468, 18.343], [8.538, 1.87, 15.37], [7.112, 6.989, 20.91], [5.644, 10.486, 22.295], [1.86, 10.488, 20.909], [4.387, 10.485, 20.714], [2.916, 1.736, 15.443], [9.637, 6.989, 20.711], [3.036, 3.848, 17.166], [2.98, 8.739, 21.197], [2.973, 1.738, 21.198], [3.518, 1.672, 18.724], [3.137, 5.281, 19.177], [1.863, 6.99, 20.903], [0.986, 0.164, 17.059], [0.387, 3.487, 22.297], [0.584, 3.382, 16.813], [8.229, 8.738, 21.198], [1.544, 8.736, 22.72], [3.611, 9.955, 16.741], [8.199, 6.776, 17.111], [6.36, 1.991, 12.537], [10.712, 7.087, 16.505], [1.538, 4.943, 14.722], [3.21, 8.749, 19.126], [0.337, 5.33, 13.831], [2.82, 6.973, 16.996], [1.027, 9.979, 13.563], [10.004, 10.026, 13.19], [8.619, 3.788, 14.673], [9.257, 7.01, 15.668], [6.738, 4.835, 15.368], [5.811, 2.566, 14.543], [4.655, 0.739, 15.185], [2.773, 4.163, 14.105], [8.575, 10.375, 14.867], [7.546, 0.318, 13.062], [4.065, 4.687, 14.756]]}, "run_times": ["melt and quench of 2 cells with the learned potential PET-MAD, 64 runs (162 atoms): 2,107 to 5,176 s each on 4 vCPUs (AMD EPYC, Intel Xeon).", "r²SCAN relaxation, 128 runs (162 atoms): 114 to 849 s each on 16 vCPUs (AMD EPYC, Intel Xeon).", "HSE06 single point, 4 runs (162 atoms): 663 to 802 s each on 16 vCPUs (Intel Xeon)."]}